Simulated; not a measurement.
{"formula": "LiZn(SO4)F", "space_group": "Pnma", "property": "infrared spectrum", "method": {"name": "r²SCAN, from the harmonic vibrations at Γ and the Born charges", "program": "dft", "known_error": "In our tests of r²SCAN on 200 measured infrared and Raman lines of 41 crystals, half of the frequencies were within 1.6% and nine in ten within 7%, soft ones worst, but no intensity was compared with a measurement."}, "notes": ["By symmetry, the optical modes are 13Ag + 8B1g + 13B2g + 8B3g, seen in Raman spectra alone; 15B1u + 10B2u + 15B3u, seen in infrared spectra alone; and 11Au, seen in neither.", "Only a few kinds of bond are examined in naming a mode's motion, so it may also stretch others.", "The lines are at their harmonic, transverse frequencies. Stability away from Γ wasn't calculated. Intensities are areas, averaged over directions and for a mole of the formula as it's written. A relative one has the largest as 100, and is null where symmetry forbids the line. Brackets give the direction of the field that is absorbed. Only the main shares of the kinetic energy are given.", "The remaining notes are on the crystal's structure and ground state.", "The gap in r²SCAN is typically 20 to 30% too narrow, by our tests."], "structure": {"cell": {"a": 7.374, "b": 6.298, "c": 7.459}, "sites": [["Li", "4a", 0, 0, 0], ["Zn", "4c", 0.1378, 0.25, 0.2926], ["S", "4c", 0.3663, 0.25, 0.8556], ["O", "4c", 0.0326, 0.25, 0.5367], ["O", "4c", 0.2029, 0.25, 0.9696], ["O", "8d", 0.1348, 0.5618, 0.2355], ["F", "4c", 0.3984, 0.25, 0.3612]], "relaxed_in": "r²SCAN", "starting_structure": "a calculated one from the Materials Project"}, "values": {"infrared_active_lines": 40, "strongest_line_cm-1": 1089, "its_intensity_km_per_mol": 1047, "total_intensity_km_per_mol": 4409, "highest_polar_longitudinal_frequency_cm-1": 1248, "lines": [{"frequency_cm-1": 56, "symmetry": "B3u (∥ a)", "relative_intensity": 0, "raman_active": false, "kinetic_energy": "Zn 60%, O 23%"}, {"frequency_cm-1": 69, "symmetry": "Au", "relative_intensity": null, "raman_active": false, "kinetic_energy": "O 84%", "motion": "turns SO₄ groups"}, {"frequency_cm-1": 77, "symmetry": "Ag", "relative_intensity": null, "raman_active": true, "kinetic_energy": "Zn 51%, O 29%, S 16%"}, {"frequency_cm-1": 94, "symmetry": "B2g", "relative_intensity": null, "raman_active": true, "kinetic_energy": "Zn 46%, O 41%"}, {"frequency_cm-1": 100, "symmetry": "B1u (∥ c)", "relative_intensity": 1, "raman_active": false, "kinetic_energy": "O 45%, Zn 40%"}, {"frequency_cm-1": 102, "symmetry": "B1g", "relative_intensity": null, "raman_active": true, "kinetic_energy": "Zn 59%, O 21%"}, {"frequency_cm-1": 102, "symmetry": "B3g", "relative_intensity": null, "raman_active": true, "kinetic_energy": "O 58%, Zn 22%, S 19%", "motion": "shifts SO₄ groups"}, {"frequency_cm-1": 103, "symmetry": "Au", "relative_intensity": null, "raman_active": false, "kinetic_energy": "Zn 59%, O 25%"}, {"frequency_cm-1": 110, "symmetry": "B3g", "relative_intensity": null, "raman_active": true, "kinetic_energy": "O 64%, Zn 31%", "motion": "turns SO₄ groups"}, {"frequency_cm-1": 122, "symmetry": "Ag", "relative_intensity": null, "raman_active": true, "kinetic_energy": "O 47%, Zn 40%"}, {"frequency_cm-1": 127, "symmetry": "B1u (∥ c)", "relative_intensity": 0, "raman_active": false, "kinetic_energy": "O 63%, S 19%"}, {"frequency_cm-1": 128, "symmetry": "Ag", "relative_intensity": null, "raman_active": true, "kinetic_energy": "Zn 69%, O 16%"}, {"frequency_cm-1": 131, "symmetry": "B2u (∥ b)", "relative_intensity": 2, "raman_active": false, "kinetic_energy": "O 78%", "motion": "turns SO₄ groups"}, {"frequency_cm-1": 140, "symmetry": "B1g", "relative_intensity": null, "raman_active": true, "kinetic_energy": "O 95%", "motion": "turns SO₄ groups"}, {"frequency_cm-1": 141, "symmetry": "B3u (∥ a)", "relative_intensity": 9, "raman_active": false, "kinetic_energy": "Zn 49%, O 38%"}, {"frequency_cm-1": 151, "symmetry": "B2g", "relative_intensity": null, "raman_active": true, "kinetic_energy": "O 68%, S 24%", "motion": "shifts SO₄ groups"}, {"frequency_cm-1": 152, "symmetry": "B3g", "relative_intensity": null, "raman_active": true, "kinetic_energy": "O 68%, Zn 21%", "motion": "turns SO₄ groups"}, {"frequency_cm-1": 163, "symmetry": "B2u (∥ b)", "relative_intensity": 3, "raman_active": false, "kinetic_energy": "O 70%", "motion": "turns SO₄ groups"}, {"frequency_cm-1": 165, "symmetry": "Au", "relative_intensity": null, "raman_active": false, "kinetic_energy": "O 50%, Li 19%, F 16%"}, {"frequency_cm-1": 176, "symmetry": "Ag", "relative_intensity": null, "raman_active": true, "kinetic_energy": "O 72%, S 18%"}, {"frequency_cm-1": 177, "symmetry": "B1u (∥ c)", "relative_intensity": 3, "raman_active": false, "kinetic_energy": "Zn 40%, O 32%"}, {"frequency_cm-1": 178, "symmetry": "B2g", "relative_intensity": null, "raman_active": true, "kinetic_energy": "O 57%, S 22%, Zn 21%", "motion": "shifts SO₄ groups"}, {"frequency_cm-1": 179, "symmetry": "B3u (∥ a)", "relative_intensity": 0, "raman_active": false, "kinetic_energy": "O 75%", "motion": "turns SO₄ groups"}, {"frequency_cm-1": 189, "symmetry": "B1g", "relative_intensity": null, "raman_active": true, "kinetic_energy": "O 62%, F 20%"}, {"frequency_cm-1": 190, "symmetry": "B2u (∥ b)", "relative_intensity": 0, "raman_active": false, "kinetic_energy": "Li 65%, F 24%"}, {"frequency_cm-1": 190, "symmetry": "B2g", "relative_intensity": null, "raman_active": true, "kinetic_energy": "Zn 57%, F 31%"}, {"frequency_cm-1": 206, "symmetry": "Au", "relative_intensity": null, "raman_active": false, "kinetic_energy": "Li 58%, O 31%"}, {"frequency_cm-1": 208, "symmetry": "B1u (∥ c)", "relative_intensity": 0, "raman_active": false, "kinetic_energy": "O 36%, Li 29%, Zn 24%"}, {"frequency_cm-1": 227, "symmetry": "Au", "relative_intensity": null, "raman_active": false, "kinetic_energy": "Li 53%, F 36%"}, {"frequency_cm-1": 230, "symmetry": "B3u (∥ a)", "relative_intensity": 0, "raman_active": false, "kinetic_energy": "F 62%, O 16%"}, {"frequency_cm-1": 237, "symmetry": "Ag", "relative_intensity": null, "raman_active": true, "kinetic_energy": "F 75%, O 15%"}, {"frequency_cm-1": 239, "symmetry": "B3g", "relative_intensity": null, "raman_active": true, "kinetic_energy": "F 83%, O 15%"}, {"frequency_cm-1": 240, "symmetry": "B2g", "relative_intensity": null, "raman_active": true, "kinetic_energy": "Zn 43%, O 41%"}, {"frequency_cm-1": 243, "symmetry": "B2u (∥ b)", "relative_intensity": 8, "raman_active": false, "kinetic_energy": "F 45%, Li 36%"}, {"frequency_cm-1": 245, "symmetry": "B3u (∥ a)", "relative_intensity": 2, "raman_active": false, "kinetic_energy": "O 38%, F 25%, Zn 17%"}, {"frequency_cm-1": 255, "symmetry": "B1u (∥ c)", "relative_intensity": 8, "raman_active": false, "kinetic_energy": "F 75%"}, {"frequency_cm-1": 255, "symmetry": "B1g", "relative_intensity": null, "raman_active": true, "kinetic_energy": "F 69%, O 23%"}, {"frequency_cm-1": 264, "symmetry": "Ag", "relative_intensity": null, "raman_active": true, "kinetic_energy": "O 57%, F 22%"}, {"frequency_cm-1": 271, "symmetry": "Au", "relative_intensity": null, "raman_active": false, "kinetic_energy": "Li 66%, F 31%"}, {"frequency_cm-1": 274, "symmetry": "B2u (∥ b)", "relative_intensity": 27, "raman_active": false, "kinetic_energy": "Li 81%"}, {"frequency_cm-1": 283, "symmetry": "B3u (∥ a)", "relative_intensity": 19, "raman_active": false, "kinetic_energy": "Li 84%"}, {"frequency_cm-1": 284, "symmetry": "B2g", "relative_intensity": null, "raman_active": true, "kinetic_energy": "F 57%, O 18%, Zn 17%", "motion": "stretches Zn–F"}, {"frequency_cm-1": 285, "symmetry": "B1u (∥ c)", "relative_intensity": 14, "raman_active": false, "kinetic_energy": "Li 59%, Zn 21%, O 16%"}, {"frequency_cm-1": 359, "symmetry": "Au", "relative_intensity": null, "raman_active": false, "kinetic_energy": "O 69%, Zn 24%", "motion": "stretches Zn–O"}, {"frequency_cm-1": 361, "symmetry": "B3g", "relative_intensity": null, "raman_active": true, "kinetic_energy": "O 66%, Zn 25%", "motion": "stretches Zn–O"}, {"frequency_cm-1": 362, "symmetry": "B2u (∥ b)", "relative_intensity": 8, "raman_active": false, "kinetic_energy": "O 68%, Zn 18%", "motion": "stretches Zn–O"}, {"frequency_cm-1": 364, "symmetry": "B1g", "relative_intensity": null, "raman_active": true, "kinetic_energy": "O 68%, Zn 24%", "motion": "stretches Zn–O"}, {"frequency_cm-1": 365, "symmetry": "B1u (∥ c)", "relative_intensity": 12, "raman_active": false, "kinetic_energy": "Li 57%, F 30%"}, {"frequency_cm-1": 370, "symmetry": "B3u (∥ a)", "relative_intensity": 1, "raman_active": false, "kinetic_energy": "Li 94%"}, {"frequency_cm-1": 381, "symmetry": "B2u (∥ b)", "relative_intensity": 1, "raman_active": false, "kinetic_energy": "Li 84%"}, {"frequency_cm-1": 384, "symmetry": "Au", "relative_intensity": null, "raman_active": false, "kinetic_energy": "Li 95%"}, {"frequency_cm-1": 401, "symmetry": "Ag", "relative_intensity": null, "raman_active": true, "kinetic_energy": "F 89%", "motion": "stretches Zn–F"}, {"frequency_cm-1": 401, "symmetry": "B2g", "relative_intensity": null, "raman_active": true, "kinetic_energy": "F 89%", "motion": "stretches Zn–F"}, {"frequency_cm-1": 407, "symmetry": "B1u (∥ c)", "relative_intensity": 0, "raman_active": false, "kinetic_energy": "Li 47%, F 47%", "motion": "stretches Zn–F"}, {"frequency_cm-1": 407, "symmetry": "B3u (∥ a)", "relative_intensity": 20, "raman_active": false, "kinetic_energy": "F 86%", "motion": "stretches Zn–F"}, {"frequency_cm-1": 415, "symmetry": "B3u (∥ a)", "relative_intensity": 0, "raman_active": false, "kinetic_energy": "Li 77%, O 20%"}, {"frequency_cm-1": 416, "symmetry": "B2u (∥ b)", "relative_intensity": 0, "raman_active": false, "kinetic_energy": "O 92%", "motion": "bends SO₄ groups"}, {"frequency_cm-1": 425, "symmetry": "B1g", "relative_intensity": null, "raman_active": true, "kinetic_energy": "O 100%", "motion": "bends SO₄ groups"}, {"frequency_cm-1": 435, "symmetry": "Au", "relative_intensity": null, "raman_active": false, "kinetic_energy": "O 95%", "motion": "bends SO₄ groups"}, {"frequency_cm-1": 440, "symmetry": "B3g", "relative_intensity": null, "raman_active": true, "kinetic_energy": "O 98%", "motion": "bends SO₄ groups"}, {"frequency_cm-1": 449, "symmetry": "B1u (∥ c)", "relative_intensity": 10, "raman_active": false, "kinetic_energy": "Li 66%"}, {"frequency_cm-1": 475, "symmetry": "Ag", "relative_intensity": null, "raman_active": true, "kinetic_energy": "O 97%", "motion": "bends SO₄ groups"}, {"frequency_cm-1": 484, "symmetry": "B2g", "relative_intensity": null, "raman_active": true, "kinetic_energy": "O 96%", "motion": "bends SO₄ groups"}, {"frequency_cm-1": 492, "symmetry": "B1u (∥ c)", "relative_intensity": 0, "raman_active": false, "kinetic_energy": "O 87%", "motion": "bends SO₄ groups"}, {"frequency_cm-1": 504, "symmetry": "B3u (∥ a)", "relative_intensity": 0, "raman_active": false, "kinetic_energy": "O 78%, Li 19%", "motion": "bends SO₄ groups"}, {"frequency_cm-1": 605, "symmetry": "Ag", "relative_intensity": null, "raman_active": true, "kinetic_energy": "O 71%, S 28%", "motion": "bends SO₄ groups"}, {"frequency_cm-1": 605, "symmetry": "B3u (∥ a)", "relative_intensity": 6, "raman_active": false, "kinetic_energy": "O 70%, S 28%", "motion": "bends SO₄ groups"}, {"frequency_cm-1": 606, "symmetry": "Au", "relative_intensity": null, "raman_active": false, "kinetic_energy": "O 72%, S 24%", "motion": "bends SO₄ groups"}, {"frequency_cm-1": 608, "symmetry": "B3g", "relative_intensity": null, "raman_active": true, "kinetic_energy": "O 74%, S 25%", "motion": "bends SO₄ groups"}, {"frequency_cm-1": 609, "symmetry": "B1g", "relative_intensity": null, "raman_active": true, "kinetic_energy": "O 76%, S 23%", "motion": "bends SO₄ groups"}, {"frequency_cm-1": 614, "symmetry": "B2u (∥ b)", "relative_intensity": 3, "raman_active": false, "kinetic_energy": "O 71%, S 24%", "motion": "bends SO₄ groups"}, {"frequency_cm-1": 629, "symmetry": "B2g", "relative_intensity": null, "raman_active": true, "kinetic_energy": "O 76%, S 23%", "motion": "bends SO₄ groups"}, {"frequency_cm-1": 631, "symmetry": "B1u (∥ c)", "relative_intensity": 0, "raman_active": false, "kinetic_energy": "O 74%, S 24%", "motion": "bends SO₄ groups"}, {"frequency_cm-1": 648, "symmetry": "Ag", "relative_intensity": null, "raman_active": true, "kinetic_energy": "O 78%, S 21%", "motion": "bends SO₄ groups"}, {"frequency_cm-1": 649, "symmetry": "B1u (∥ c)", "relative_intensity": 5, "raman_active": false, "kinetic_energy": "O 78%, S 20%", "motion": "bends SO₄ groups"}, {"frequency_cm-1": 654, "symmetry": "B3u (∥ a)", "relative_intensity": 0, "raman_active": false, "kinetic_energy": "O 78%, S 21%", "motion": "bends SO₄ groups"}, {"frequency_cm-1": 654, "symmetry": "B2g", "relative_intensity": null, "raman_active": true, "kinetic_energy": "O 80%, S 18%", "motion": "bends SO₄ groups"}, {"frequency_cm-1": 1014, "symmetry": "B3u (∥ a)", "relative_intensity": 2, "raman_active": false, "kinetic_energy": "O 98%", "motion": "stretches S–O symmetrically"}, {"frequency_cm-1": 1016, "symmetry": "B2g", "relative_intensity": null, "raman_active": true, "kinetic_energy": "O 98%", "motion": "stretches S–O symmetrically"}, {"frequency_cm-1": 1020, "symmetry": "B1u (∥ c)", "relative_intensity": 0, "raman_active": false, "kinetic_energy": "O 99%", "motion": "stretches S–O symmetrically"}, {"frequency_cm-1": 1024, "symmetry": "Ag", "relative_intensity": null, "raman_active": true, "kinetic_energy": "O 99%", "motion": "stretches S–O symmetrically"}, {"frequency_cm-1": 1083, "symmetry": "B3g", "relative_intensity": null, "raman_active": true, "kinetic_energy": "O 57%, S 43%", "motion": "stretches S–O antisymmetrically"}, {"frequency_cm-1": 1085, "symmetry": "Au", "relative_intensity": null, "raman_active": false, "kinetic_energy": "O 56%, S 44%", "motion": "stretches S–O antisymmetrically"}, {"frequency_cm-1": 1088, "symmetry": "Ag", "relative_intensity": null, "raman_active": true, "kinetic_energy": "O 56%, S 44%", "motion": "stretches S–O antisymmetrically"}, {"frequency_cm-1": 1089, "symmetry": "B2u (∥ b)", "relative_intensity": 100, "raman_active": false, "kinetic_energy": "O 55%, S 44%", "motion": "stretches S–O antisymmetrically"}, {"frequency_cm-1": 1101, "symmetry": "B1g", "relative_intensity": null, "raman_active": true, "kinetic_energy": "O 55%, S 44%", "motion": "stretches S–O antisymmetrically"}, {"frequency_cm-1": 1117, "symmetry": "B1u (∥ c)", "relative_intensity": 55, "raman_active": false, "kinetic_energy": "O 54%, S 45%", "motion": "stretches S–O antisymmetrically"}, {"frequency_cm-1": 1146, "symmetry": "B3u (∥ a)", "relative_intensity": 64, "raman_active": false, "kinetic_energy": "O 58%, S 41%", "motion": "stretches S–O antisymmetrically"}, {"frequency_cm-1": 1159, "symmetry": "Ag", "relative_intensity": null, "raman_active": true, "kinetic_energy": "O 60%, S 40%", "motion": "stretches S–O antisymmetrically"}, {"frequency_cm-1": 1164, "symmetry": "B2g", "relative_intensity": null, "raman_active": true, "kinetic_energy": "O 57%, S 43%", "motion": "stretches S–O antisymmetrically"}, {"frequency_cm-1": 1184, "symmetry": "B3u (∥ a)", "relative_intensity": 11, "raman_active": false, "kinetic_energy": "O 60%, S 39%", "motion": "stretches S–O antisymmetrically"}, {"frequency_cm-1": 1186, "symmetry": "B2g", "relative_intensity": null, "raman_active": true, "kinetic_energy": "O 56%, S 43%", "motion": "stretches S–O antisymmetrically"}, {"frequency_cm-1": 1201, "symmetry": "B1u (∥ c)", "relative_intensity": 23, "raman_active": false, "kinetic_energy": "O 59%, S 40%", "motion": "stretches S–O antisymmetrically"}]}, "ground_state": {"method": "r²SCAN", "program": "dft", "energy_above_hull_meV_per_atom": 0, "magnetic_order": "none"}, "notes_on_the_results": {"notes": ["The Born charges, as means over directions and each element's atoms, are 1.19 for Li, 2.41 for Zn, 3.67 for S, −1.52 for O and −1.20 for F. A line's dipole needn't follow from the mean Born charges, since their principal values run from −2.66 to −0.93 for O and from −1.61 to −0.99 for F."]}, "run_times": {"this_property": ["r²SCAN DFPT Γ-point phonons, permittivity and Born charges with their ground state (32 atoms, 36 k-points, further k-points of its own for the field's response): 76 s on 16 vCPUs (AMD EPYC)."]}}